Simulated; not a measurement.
{"formula": "Sr2Cr3As2O2", "space_group": "I4/mmm", "property": "magnetic ground state among collinear orders", "method": {"name": "r²SCAN", "program": "dft", "known_error": "On metals of V to Ni other than oxides and halides in our tests, it told rightly whether a magnet has a net moment or is an antiferromagnet in 82 of 96, made strong magnets' net moments 14% too large on average, and gave moments to 13 of 22 that have no magnetic order."}, "notes": ["The moments are spins alone, and a site's is that within a sphere whose radius is about 0.4 of its atom's shortest bond.", "A label such as Cr1 counts that element's sites, in the structure's order.", "r²SCAN can give a metal moments that are too large, or that the real one lacks, and can choose the wrong order.", "r²SCAN's large moments on Cr made several metals' volumes over 5% too large in our tests."], "caution": "Some of these results are doubtful; see the notes after them.", "values": {"magnetic_order": "antiferromagnetic", "kind_of_order_is_decided_in_this_method": true, "net_moment_μB_per_formula_unit": 0.0, "site_moments_μB": {"Cr1": [2.76, -2.76], "Cr2": [3.13, -3.13], "O": [0.04, -0.04]}, "list_of_orders": [{"order": "the ground state's order (spins opposed in all of the Cr2–Cr2 pairs at 2.86 Å, none of the Cr1–Cr1 pairs at 4.04 Å and half of the Cr1–Cr2 pairs at 5.10 Å)", "energy_meV_per_magnetic_atom": -241}, {"order": "spins opposed in half of the Cr2–Cr2 pairs at 2.86 Å, half of the Cr1–Cr1 pairs at 4.04 Å and 1/4 of the Cr1–Cr2 pairs at 5.10 Å", "energy_meV_per_magnetic_atom": -161}, {"order": "spins opposed in half of the Cr2–Cr2 pairs at 2.86 Å, all of the Cr1–Cr1 pairs at 4.04 Å and half of the Cr1–Cr2 pairs at 5.10 Å", "energy_meV_per_magnetic_atom": -138}, {"order": "parallel spins", "energy_meV_per_magnetic_atom": 0}]}, "structure": {"cell": {"a": 4.043, "c": 18.725}, "sites": [["Sr", "4e", 0, 0, 0.4118], ["Cr", "2a", 0, 0, 0], ["Cr", "4d", 0, 0.5, 0.25], ["As", "4e", 0, 0, 0.1678], ["O", "4c", 0, 0.5, 0]], "relaxed_in": "r²SCAN", "starting_structure": "a calculated one from the Open Quantum Materials Database"}, "ground_state": {"method": "r²SCAN", "program": "dft", "energy_above_hull_meV_per_atom": 0}, "notes_on_the_results": {"notes": ["By their coarse meshes of k-points, the list's energies can be several meV off.", "Spins are opposed in all of the Cr2–Cr2 pairs at 2.86 Å and in none of the Cr1–Cr1 pairs at 4.04 Å. The spins form alternating (100) layers, 2.0 Å apart. The pairs that O bridges at over 140° are Cr–O–Cr at 4.04 Å (180°), all parallel.", "This is the lowest state found from 14 collinear starts. The list's distances and energies, per Cr, are from rougher runs with fewer k-points, on one structure close to the final one. With the two compared states relaxed and with the full k-points, this state lies 205 meV per Cr below parallel spins. The list leaves out further states, from −64 up."]}}